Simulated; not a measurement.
{"formula": "NbCoGe", "space_group": "F-43m", "property": "electronic permittivity and Born charges", "method": {"name": "HSE06 perturbation theory, with the ions held, on the structure from r²SCAN", "program": "dft", "known_error": "In our tests of HSE06 on 19 crystals without moments, the electronic permittivity was typically 2% from the measured one, and at worst 35% too low."}, "notes": ["The indices and the reflectance, at normal incidence, hold well below the gap and above the vibrations, and the polarisability is by Clausius and Mossotti's relation.", "The structure's stability wasn't tested in HSE06.", "The remaining notes are on the crystal's structure and ground state.", "In an intermetallic compound, boride, carbide or silicide of a transition metal, the gap in r²SCAN can be too wide as well as too narrow."], "caution": "Some of these results are doubtful; see the notes after them.", "values": {"electronic_permittivity": 19.1, "refractive_index": 4.37, "principal_refractive_indices": [4.372, 4.372, 4.372], "birefringence": 0.0, "reflectance_below_the_gap": 0.394, "electronic_polarisability_Å3_per_formula_unit": 9.34, "electronic_permittivity_tensor": [[19.1, 0, 0], [0, 19.1, 0], [0, 0, 19.1]], "born_charges_e": [{"site": "Nb", "mean": 4.38}, {"site": "Co", "mean": -5.81}, {"site": "Ge", "mean": 1.43}]}, "structure": {"cell": {"a": 5.67}, "sites": [["Nb", "4a", 0, 0, 0], ["Co", "4c", 0.25, 0.25, 0.25], ["Ge", "4b", 0.5, 0.5, 0.5]], "relaxed_in": "r²SCAN", "starting_structure": "a calculated one from the Alexandria database"}, "ground_state": {"method": "r²SCAN", "program": "dft", "energy_above_hull_meV_per_atom": 0, "magnetic_order": "none"}, "notes_on_the_results": {"notes": ["Where the gap without exact exchange is narrow or closed, as it is here, HSE06's electronic permittivity can be far off."]}, "run_times": {"this_property": ["HSE06 single point (3 atoms, 5×5×5 k-mesh): 9 s on 16 vCPUs (Intel Xeon).", "HSE06 DFPT permittivity and Born charges with their ground state (3 atoms, 5×5×5 k-mesh, further k-points of its own for the field's response): 13 s on 16 vCPUs (AMD EPYC).", "Together these used 5.9 vCPU-minutes."]}}